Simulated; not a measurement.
{"formula": "Na3Cm2(BO3)3", "space_group": "Amm2", "property": "refractive index and optical absorption", "method": {"name": "r²SCAN by independent particles, moved to HSE06's gap, without excitons, local fields, phonons or spin–orbit coupling", "program": "dft", "known_error": "We have no test on magnets, and in our tests on 54 other crystals with direct gaps over 1.2 eV, it missed the refractive index measured below the gap by 3% on average."}, "notes": ["In a magnet one shift for all transitions is crude, and those within an ion's own shell, which colour many such crystals, are missing. If p, d or f levels of Cm form a band edge, spin–orbit coupling mixes them, which can brighten a weak or forbidden transition, though not one that parity forbids, and can shrink the spread between polarisations. r²SCAN misplaces the f levels of Cm, so the transitions from or to them are unreliable.", "Spin–orbit coupling, which is left out, narrows the band gap by an estimated 0.32 eV, and may move the onsets by as much.", "The onsets share the error of HSE06's gap. We have no test on such magnets, and in our tests on four magnetic dioxides of actinides HSE06 missed the measured gap by 0.3 eV on average.", "The remaining notes are on the crystal's structure and ground state.", "Nearly all the compounds of Cm from which the hull is built are copies of like elements' compounds, so a missing competing phase is likelier than usual.", "The gap in r²SCAN is typically 20 to 30% too narrow, by our tests.", "With spin–orbit coupling a gap in r²SCAN is usually too narrow, so it needn't be nearer the real one than the gap without.", "r²SCAN can choose the wrong magnetic order, or give one to a crystal that really has none."], "values": {"refractive_index_at_long_wavelengths": 1.76, "electronic_permittivity": 3.09, "refractive_index_at_589_nm": 1.78, "refractive_index_at_589_nm_by_polarisation": {"along a": 1.78, "along b": 1.78, "along c": 1.77}, "birefringence_at_long_wavelengths": 0.013, "birefringence_at_589_nm": 0.013, "abbe_number": 52, "onset_of_direct_absorption_at_1_per_μm_eV": 5.46, "onset_above_band_gap_eV": 0.64, "onset_of_direct_absorption_at_10_per_μm_eV": 6.39, "direct_absorption_at_589_nm_per_μm": 0, "efficiency_of_an_ideal_solar_cell_0.5_μm_thick_by_direct_absorption_percent": 0.0}, "structure": {"cell": {"a": 5.104, "b": 11.181, "c": 7.043}, "sites": [["Na", "2a", 0, 0, 0], ["Na", "2a", 0, 0, 0.4307], ["Na", "2b", 0.5, 0, 0.6808], ["Cm", "4e", 0.5, 0.2115, 0.3123], ["B", "2b", 0.5, 0, 0.089], ["B", "4d", 0, 0.2187, 0.6361], ["O", "2b", 0.5, 0, 0.2864], ["O", "4d", 0, 0.1688, 0.2155], ["O", "4e", 0.5, 0.1063, 0.9941], ["O", "8f", 0.2348, 0.161, 0.6033]], "relaxed_in": "r²SCAN", "starting_structure": "a guess, made by putting other elements into another crystal's structure, with its cell estimated from like compounds, by learned potentials and a fit to DFT's volumes"}, "ground_state": {"method": "r²SCAN", "program": "dft", "energy_above_hull_meV_per_atom": 0, "magnetic_order": "antiferromagnetic"}, "notes_on_the_results": {"notes": ["Every transition is moved up by 1.29 eV, which makes the least direct gap 4.82 eV, as in HSE06. That is also its band gap.", "The transition across r²SCAN's least direct gap, at Γ, is weak: its Kane energy 2|p|²/m is 0.01 eV, as a mean over polarisations (0.03 along a, 0.00 along b and 0.00 along c). The first transition at that point whose mean Kane energy is 1 eV or more lies 2.01 eV higher.", "Direct absorption that is under 1 per μm, but can still matter in a thick piece, begins at the least direct gap of 4.82 eV.", "Some polarisation reaches 1 per μm at 5.40 eV, and at 5.68 eV all of them do, a spread of 0.28 eV. By axis, it is first reached at 5.40 eV along a, 5.68 eV along b and 5.61 eV along c. In between, the strongest absorption falls back to 1.8 per μm, at 5.63 eV.", "Up to 12 eV, the mean ε₂, smoothed by 0.1 eV, has peaks of 0.68 at 6.5 eV, 2.4 at 8.0 eV and 4.0 at 10.2 eV."]}, "run_times": {"this_property": ["HSE06 single point with band energies (17 atoms, 36 k-points, bands at 4 k-points, spin-polarised): 2.3 min on 16 vCPUs (Intel Xeon).", "r²SCAN single point with independent-particle optics, 2 runs (17 atoms, 192 k-points, spin-polarised): 87 s (1 k-point for the optics, 52 empty bands) and 11 min (71 empty bands, k·p interpolation between the k-points) on 16 vCPUs (Intel Xeon).", "Together these used 3.9 vCPU-hours."]}}